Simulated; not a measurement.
{"formula": "KMnPuS3", "space_group": "Cmcm", "property": "magnetic ground state among collinear orders", "method": {"name": "r²SCAN+rVV10", "program": "dft", "known_error": "On compounds of Ce, Yb and the actinides in our tests, it told rightly whether a magnet has a net moment or is an antiferromagnet in 29 of 41, and gave moments to 30 of 43 that have no magnetic order."}, "notes": ["The moments are spins alone, and a site's is that within a sphere whose radius is about 0.4 of its atom's shortest bond.", "A label such as S1 counts that element's sites, in the structure's order.", "The values with spin–orbit coupling rest on a further run, with no atom moved and the spins started along c. All the others leave it out. A small change in an actinide's spin doesn't show that the coupling matters little.", "A partly filled 5f shell has several states in r²SCAN, and a calculation can end in one that is up to 0.1 eV per atom above the lowest, with another gap and another ranking of the magnetic orders.", "The moments on plutonium are the spins alone, without the orbital moment, which opposes the spin and is usually as large or larger. The real moments on plutonium, and their order, may be quite different, or they may vanish. With five 5f electrons plutonium's real moment is about 1 μB at most, and with six it is zero, so a larger spin here doesn't mean a larger real moment.", "The fillings of the 5f orbitals in these states weren't compared, so some of the difference between them may not be a coupling of the spins.", "r²SCAN puts the filled 5f levels of plutonium too high and the empty ones too low, so the real gap may be much wider than r²SCAN's.", "With spin–orbit coupling a gap in r²SCAN+rVV10 is usually too narrow, so it needn't be nearer the real one than the gap without."], "caution": "Some of these results are doubtful; see the notes after them.", "structure": {"cell": {"a": 4.095, "b": 13.695, "c": 10.856}, "sites": [["K", "4c", 0, 0.2564, 0.25], ["Mn", "4c", 0, 0.5349, 0.25], ["Pu", "4a", 0, 0, 0], ["S", "4c", 0, 0.9388, 0.25], ["S", "8f", 0, 0.3727, 0.5685]], "relaxed_in": "r²SCAN+rVV10", "starting_structure": "a calculated one from the Alexandria database"}, "values": {"magnetic_order": "antiferromagnetic", "kind_of_order_is_decided_in_this_method": true, "net_moment_μB_per_formula_unit": 0.0, "site_moments_μB": {"Mn": [3.96, -3.96], "Pu": [4.71, -4.71], "S1": [0.03, -0.03], "S2": [0.04, -0.04]}, "with_spin_orbit": {"sizes_of_spin_moments_μB": {"Mn": 3.95, "Pu": 4.53}}, "without_it_on_the_same_k_points": {"sizes_of_spin_moments_μB": {"Mn": 3.96, "Pu": 4.71}}, "list_of_orders": [{"order": "the ground state's order (spins opposed in half of the Mn–Pu pairs at 3.46 Å, all of the Mn–Mn pairs at 4.11 Å, none of the Pu–Pu pairs at 5.48 Å and all of the Mn–Pu pairs at 6.92 Å)", "energy_meV_per_magnetic_atom": -54}, {"order": "spins opposed in half of the Mn–Pu pairs at 3.46 Å, all of the Mn–Mn pairs at 4.11 Å, none of the Pu–Pu pairs at 5.48 Å and none of the Mn–Pu pairs at 6.92 Å", "energy_meV_per_magnetic_atom": -54}, {"order": "spins opposed in half of the Mn–Pu pairs at 3.46 Å, all of the Mn–Mn pairs at 4.11 Å, all of the Pu–Pu pairs at 5.48 Å and half of the Mn–Pu pairs at 6.92 Å", "energy_meV_per_magnetic_atom": -50}, {"order": "Mn opposed to Pu (spins opposed in all of the Mn–Pu pairs at 3.46 Å, none of the Mn–Mn pairs at 4.11 Å, none of the Pu–Pu pairs at 5.48 Å and all of the Mn–Pu pairs at 6.92 Å)", "energy_meV_per_magnetic_atom": -45}, {"order": "parallel spins", "energy_meV_per_magnetic_atom": 0}]}, "ground_state": {"method": "r²SCAN+rVV10", "program": "dft", "energy_above_hull_meV_per_atom": 33}, "notes_on_the_results": {"notes": ["By their coarse meshes of k-points, the list's energies can be several meV off.", "Spins are opposed in half of the Mn–Pu pairs at 3.43 Å and in all of the Mn–Mn pairs at 4.09 Å. The pairs that S bridges at over 140° are Pu–S–Pu at 5.43 Å (146°), all parallel.", "This is the lowest state found from 12 collinear starts. The list's distances and energies, per Mn or Pu atom, are from rougher runs with fewer k-points, on the structure relaxed from parallel spins. With the two compared states relaxed and with the full k-points, this state lies 59 meV per Mn or Pu atom below parallel spins. The list leaves out further states, from −45 up."]}}